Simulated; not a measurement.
{"formula": "Cr2FeGe", "space_group": "Ama2", "property": "electric field gradients and quadrupole couplings", "method": {"name": "r²SCAN", "program": "dft", "known_error": "In our tests on 74 crystals, none a known magnet or with a U, 83 quadrupole couplings lay typically 10% from the measured ones, but small ones can be far off, and in four salts with nearly degenerate d orbitals Fe's Mössbauer splittings were mostly 1.6 to 3 times too large."}, "notes": ["The gradients are for atoms at rest. Vzz is the tensor's principal value of largest size. A coupling is the size of eQVzz/h, for the isotope's tabulated quadrupole moment Q (Stone, IAEA, INDC(NDS)-0833, 2021). A site's number counts its element's sites in the structure's order.", "The gradients are those of the magnetic state, whose order, uneven filling of the orbitals or slight distortion can give a site a gradient or an asymmetry that the structure's symmetry forbids. Where it makes a site's atoms differ, the largest is given. An NQR line leaves out the hyperfine field of that order, which would split it.", "The remaining notes are on the crystal's structure and ground state.", "r²SCAN puts the magnetic metals Cr, Fe and Co too low in energy beside many of their compounds, so one that has been made can seem unstable, most of all where that element is among its competing phases.", "r²SCAN can give a metal moments that are too large, or that the real one lacks, and can choose the wrong order.", "r²SCAN's large moments on Cr made several metals' volumes over 5% too large in our tests."], "caution": "Some of these results are doubtful; see the notes after them.", "values": {"sites": {"Cr1": {"Vzz_1e21_V_per_m2": 2.44, "asymmetry": 0.31, "Vzz_axis": "along a (towards a neighbouring Cr)", "isotope": "53Cr", "quadrupole_coupling_size_MHz": 8.83, "highest_NQR_line_MHz": 4.49}, "Cr2": {"Vzz_1e21_V_per_m2": -3.5, "asymmetry": 0.17, "Vzz_axis": "towards a neighbouring Fe", "isotope": "53Cr", "quadrupole_coupling_size_MHz": 12.7, "highest_NQR_line_MHz": 6.38}, "Fe": {"Vzz_1e21_V_per_m2": -8.1, "asymmetry": 0.08}, "Ge": {"Vzz_1e21_V_per_m2": -2.96, "asymmetry": 0.23, "isotope": "73Ge", "quadrupole_coupling_size_MHz": 14.0, "highest_NQR_line_MHz": 2.33}}}, "structure": {"cell": {"a": 4.608, "b": 6.742, "c": 6.822}, "sites": [["Cr", "4a", 0, 0, 0], ["Cr", "4b", 0.25, 0.1208, 0.3722], ["Fe", "4b", 0.25, 0.3708, 0.1208], ["Ge", "4b", 0.25, 0.2427, 0.7445]], "relaxed_in": "r²SCAN", "starting_structure": "a guess, made by putting other elements into another crystal's structure, and relaxing or resizing it with learned potentials"}, "ground_state": {"method": "r²SCAN", "program": "dft", "energy_above_hull_meV_per_atom": 123, "magnetic_order": "antiferromagnetic"}, "notes_on_the_results": {"notes": ["By Löwdin's projections, Cr1's d orbitals hold 5.11 electrons, and dxy + dx²−y² − (dxz + dyz)/2 − dz² is −0.03, with z along the axis of Vzz; Cr2's d orbitals hold 5.16 electrons, and dxy + dx²−y² − (dxz + dyz)/2 − dz² is −0.11, with z along the axis of Vzz. These counts move charge from anions to cations, so they compare only between sites with like neighbours, and to about 0.03 electron. A positive imbalance makes Vzz more positive, but uneven p orbitals, which aren't counted, often outweigh it.", "At Fe and Ge, a coarser mesh of k-points may change the gradient by up to a quarter, or by 0.04 × 10²¹ V/m² where it is small.", "The remaining notes are on the crystal's structure and ground state.", "In its magnetic order, a distortion shifts atoms by up to 0.10 Å, which is averaged out in the structure that is given."]}, "run_times": {"this_property": ["r²SCAN single point with electric field gradients, 2 runs (8 atoms, spin-polarised): 7.7 min (1,764 k-points) and 14 min (3,718 k-points) on 16 vCPUs (Intel Xeon).", "r²SCAN single point (8 atoms, 896 k-points, spin-polarised): 7.3 min on 16 vCPUs (Intel Xeon).", "Together these used 7.8 vCPU-hours."]}}